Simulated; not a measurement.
{"title": "The residual resistivity of TiAl (L10) with Ti on sites of Al, 11.8 for each 100 of all its sites, which is 24% of its Al sites", "composition, at.%": {"Ti": 61.8, "Al": 38.2}, "the perfect crystal": "TiAl (L10), P4/mmm (123)", "series": ["The residual resistivity of TiAl (L10) with Ti on sites of Al", "The residual resistivity of TiAl (L10) with defects, about 12 for each 100 of all the crystal's sites", "The residual resistivity of aluminides with the other element on sites of Al, about 12 for each 100 of all the crystal's sites"], "method": "The Kubo–Greenwood formula, summed by our own script on the levels and velocities of plane-wave PAW DFT in VASP 6.6.1, in r²SCAN, PBEsol and LDA, all on structures that PBEsol relaxed at 400 eV on 2×2×2 k-points. Each method has one self-consistent run on each cell, on 8 other inequivalent k-points, at 400 eV, with a Gaussian smearing of 0.1 eV and the PBE PAW datasets Al and Ti_pv. The runs have no spin, and no moments were tried. A periodic cell conducts perfectly by itself, so each one's conductivity, as a mean over directions, was summed with an added scattering rate η of 0.1 to 0.5 eV (a Lorentzian's half width), and fitted to 1/(ρ + aη) + cη. The result is the cells' mean ρ, and the extrapolation is our own. The atoms are at rest, so it leaves out phonons, as well as grain boundaries, surfaces, spin–orbit coupling and localisation beyond the cell.", "structures found by": "Three supercells of different shapes each had 102 Ti and 102 Al sites. In each, 24 random Al atoms were replaced by Ti. Each cell was shaken and relaxed on the learned potential PET-MAD, and PBEsol then relaxed its atoms and its cell. The disorder is frozen in, and wasn't annealed. We didn't calculate whether the crystal would hold so much, or would hold it in this form, so a real film may instead have other defects, clusters or a second phase.", "our tests": "We compared about 680 of our results with about 3 defects for each 100 sites, in PBEsol, with the dilute limit by another method and program, which they needn't match exactly. In hosts with ample carriers, about 530 defects with no spin gave a median of 0.99 times that limit, with four fifths between 0.78 and 1.22 times, and all between 0.3 and 2.5. Another 70 weak scatterers, whose limit is under 5 µΩ·cm, gave 0.8 to 2.3 times, and 34 that were run with spin 0.2 to 1.9. In semimetals and other hosts with few carriers, 46 gave 0.1 to 3.3 times. That leaves out the cases that we call unresolved and ten whose guests lay in another place, and no larger amount was compared. The functionals share these errors, so their spread is no bound on them.", "lab check": "This method narrowly passed its lab check on crystals. r²SCAN (or PBEsol, for three with moments) was off by a factor of 1.32 on average, where our limit for passing is 1.35, against the measured residual resistivities of 21 crystals with 2 to 26% of vacancies or solutes. It gave 0.6 to 1.3 times the measured value, but 3.5 times for one nitride whose perfect crystal is unstable. It put in the right order all ten pairs that differ only in amount, and whose measured values differ by over 20%. None had interstitials or exchanged atoms, and none was of NiAl, TiN, Ru, Mo, Rh or Ir.", "doubts": ["These cells have no spin, though r²SCAN gives their host or guest moments in some of our other runs. So r²SCAN's value may not be for its own lowest state."], "results": {"r²SCAN": {"the residual resistivity, in µΩ·cm": 127, "the same from each cell alone, µΩ·cm": [127, 128, 125], "the same from η of 0.2 to 0.6 eV, µΩ·cm": 129, "the same for the perfect crystal, which should give zero, µΩ·cm": 2.1, "states at the Fermi level, per eV and atom": 0.93, "the perfect crystal's states there": 0.75}, "PBEsol": {"the residual resistivity, in µΩ·cm": 123, "the same from each cell alone, µΩ·cm": [122, 124, 122], "the same from η of 0.2 to 0.6 eV, µΩ·cm": 124, "the same for the perfect crystal, which should give zero, µΩ·cm": 2.7, "states at the Fermi level, per eV and atom": 1.0, "the perfect crystal's states there": 0.89}, "LDA": {"the residual resistivity, in µΩ·cm": 122, "the same from each cell alone, µΩ·cm": [121, 123, 122], "the same from η of 0.2 to 0.6 eV, µΩ·cm": 124, "the same for the perfect crystal, which should give zero, µΩ·cm": 2.8, "states at the Fermi level, per eV and atom": 1.0, "the perfect crystal's states there": 0.91}}, "the methods' range, as % of their mean": 4, "the resistivity over the number of defects for each 100 of all the sites, µΩ·cm": {"r²SCAN": 11, "PBEsol": 10, "LDA": 10}, "the relaxed cells, in PBEsol": {"density, g/cm³": 4.13, "the perfect crystal's density, g/cm³": 3.94, "swelling over the perfect crystal with as many sites, % by volume (unsure by 0.5 points or more)": 1.6, "the largest principal strain of any cell against the perfect crystal, at equal volumes, % (unsure by up to 2 points)": 2.6, "rms move of the atoms from their sites, Å": 0.05, "shortest and typical distance from an atom of the first element to the nearest of the second, Å": {"Al–Al": [2.78, 2.82], "Al–Ti": [2.75, 2.8], "Ti–Ti": [2.71, 2.79]}}, "the first cell": {"vectors, Å": [[-0.005, 11.352, -7.975], [-14.17, -2.831, -3.987], [-5.673, 8.516, 11.961]], "atoms, Å": [["Al", -17.01, 14.17, -3.98], ["Al", -16.99, 5.66, 0.0], ["Al", -17.0, 5.67, 3.99], ["Al", -17.02, 17.0, 0.0], ["Al", -17.01, 8.51, 3.98], ["Al", -17.0, 11.35, -3.97], ["Al", -17.02, 11.35, 3.98], ["Al", -17.03, 14.17, 0.02], ["Al", -14.17, 0.01, 0.0], ["Al", -14.16, 2.83, -4.01], ["Al", -14.17, 2.82, 0.0], ["Al", -14.18, 14.17, -3.97], ["Al", -14.18, 5.69, -7.96], ["Al", -14.17, 5.67, -4.0], ["Al", -14.19, 5.66, 0.01], ["Al", -14.19, 5.64, 4.03], ["Al", -14.18, 8.53, -7.96], ["Al", -14.17, 8.51, -4.0], ["Al", -14.18, 8.5, 0.02], ["Al", -14.18, 8.51, 4.0], ["Al", -14.18, 8.51, 7.96], ["Al", -14.16, 11.35, -3.98], ["Al", -14.2, 11.35, 0.01], ["Al", -14.19, 11.36, 4.02], ["Al", -14.23, 14.17, 0.01], ["Al", -14.18, 14.2, 3.99], ["Al", -11.36, -0.01, -3.99], ["Al", -11.35, 11.36, -7.95], ["Al", -11.34, 2.83, -3.98], ["Al", -11.36, 14.18, -3.98], ["Al", -11.36, 5.67, -4.02], ["Al", -11.37, 5.68, 0.02], ["Al", -11.35, 5.66, 3.99], ["Al", -11.32, 5.7, 7.96], ["Al", -11.35, 8.53, -7.96], ["Al", -11.36, 8.51, -3.98], ["Al", -11.34, 8.51, 7.95], ["Al", -11.38, 11.36, -0.01], ["Al", -11.33, 11.39, 4.01], ["Al", -11.36, 14.22, 3.97], ["Al", -8.48, 11.35, -7.97], ["Al", -8.48, 2.86, -0.01], ["Al", -8.53, 5.69, -3.98], ["Al", -8.48, 5.68, 3.98], ["Al", -8.5, 5.71, 7.96], ["Al", -8.5, 8.51, -7.98], ["Al", -8.5, 8.53, 7.94], ["Al", -8.47, 11.36, -3.97], ["Al", -8.52, 11.37, -0.01], ["Al", -8.51, 11.41, 3.98], ["Al", -8.53, 11.37, 7.98], ["Al", -8.53, 14.23, -0.04], ["Al", -8.51, 14.23, 3.98], ["Al", -5.66, 2.83, -0.02], ["Al", -5.66, 5.7, -3.98], ["Al", -5.68, 5.65, 0.0], ["Al", -5.64, 5.7, 3.99], ["Al", -5.66, 5.68, 7.95], ["Al", -5.68, 8.51, -7.99], ["Al", -5.66, 8.53, -3.95], ["Al", -5.67, 8.51, 7.95], ["Al", -5.65, 11.35, -3.99], ["Al", -5.65, 11.36, 0.02], ["Al", -5.68, 11.36, 7.97], ["Al", -5.67, 14.22, -0.03], ["Al", -5.7, 14.21, 3.99], ["Al", -5.68, 17.04, 3.99], ["Al", -2.77, 0.02, -0.01], ["Al", -2.83, 2.84, 3.98], ["Al", -2.84, 5.72, -3.98], ["Al", -2.82, 5.64, -0.02], ["Al", -2.8, 5.68, 3.99], ["Al", -2.85, 8.53, -3.99], ["Al", -2.83, 8.51, 0.0], ["Al", -2.83, 11.35, -3.98], ["Al", -2.81, 11.37, 0.01], ["Al", -19.83, 17.02, -0.01], ["Al", -0.02, 5.69, -3.98], ["Ti", -15.62, 15.6, -1.98], ["Ti", -15.59, 7.07, 2.01], ["Ti", -15.61, 7.07, 6.01], ["Ti", -9.92, 9.91, -10.01], ["Ti", -15.59, 9.93, 1.97], ["Ti", -17.05, 8.48, 0.02], ["Ti", -15.62, 9.92, 6.01], ["Ti", -15.63, 12.75, -1.98], ["Ti", -15.61, 12.75, 2.02], ["Ti", -17.07, 11.28, 0.01], ["Ti", -9.93, 4.26, -5.99], ["Ti", -15.61, 15.62, 2.03], ["Ti", -12.76, 1.42, -1.99], ["Ti", -14.25, -0.01, -4.01], ["Ti", -12.77, 12.77, -5.98], ["Ti", -12.78, 4.25, -1.96], ["Ti", -12.8, 4.23, 1.96], ["Ti", -12.78, 15.6, -1.93], ["Ti", -12.77, 7.09, -6.03], ["Ti", -12.79, 7.08, -1.96], ["Ti", -12.81, 7.07, 2.05], ["Ti", -12.76, 7.08, 5.94], ["Ti", -12.78, 18.43, 1.99], ["Ti", -14.15, 17.0, -0.01], ["Ti", -12.78, 9.95, -5.95], ["Ti", -12.78, 9.91, -1.99], ["Ti", -12.79, 9.95, 2.03], ["Ti", -12.76, 9.93, 5.97], ["Ti", -7.07, 1.39, -2.02], ["Ti", -12.77, 12.75, -2.0], ["Ti", -12.76, 12.78, 1.98], ["Ti", -7.08, 4.31, -5.95], ["Ti", -12.77, 15.6, 1.91], ["Ti", -7.1, 7.15, -5.91], ["Ti", -9.92, 1.41, -1.99], ["Ti", -9.93, 1.43, 2.0], ["Ti", -9.94, 4.24, -1.97], ["Ti", -9.91, 4.23, 1.97], ["Ti", -11.3, 2.9, 0.0], ["Ti", -9.92, 4.28, 5.99], ["Ti", -9.91, 7.11, -5.99], ["Ti", -11.34, 5.68, -7.96], ["Ti", -9.98, 7.09, -1.99], ["Ti", -9.94, 7.07, 2.04], ["Ti", -9.91, 7.12, 5.89], ["Ti", -9.92, 18.46, 2.03], ["Ti", -9.92, 9.91, -5.93], ["Ti", -9.98, 9.94, -1.97], ["Ti", -9.95, 10.02, 1.99], ["Ti", -11.3, 8.48, 0.09], ["Ti", -9.94, 9.95, 5.95], ["Ti", -11.29, 8.54, 3.91], ["Ti", -4.26, 1.42, -2.0], ["Ti", -9.95, 12.81, -1.99], ["Ti", -11.24, 11.36, -3.99], ["Ti", -9.96, 12.84, 1.93], ["Ti", -9.93, 12.83, 6.04], ["Ti", -9.91, 15.62, 1.99], ["Ti", -11.43, 14.21, -0.01], ["Ti", -4.26, 7.11, -6.02], ["Ti", -7.05, 12.75, -5.98], ["Ti", -7.1, 4.25, -2.05], ["Ti", -8.47, 2.83, -4.0], ["Ti", -7.08, 4.23, 2.04], ["Ti", -7.08, 4.29, 5.95], ["Ti", -8.54, 14.15, -3.96], ["Ti", -7.07, 7.1, -1.98], ["Ti", -7.06, 7.07, 1.98], ["Ti", -8.57, 5.73, -0.01], ["Ti", -7.08, 7.14, 5.93], ["Ti", -7.08, 18.44, 1.98], ["Ti", -7.09, 9.9, -5.99], ["Ti", -7.04, 9.94, -1.93], ["Ti", -8.54, 8.58, -3.92], ["Ti", -7.1, 10.03, 1.97], ["Ti", -8.52, 8.51, -0.02], ["Ti", -7.1, 9.99, 5.94], ["Ti", -8.44, 8.56, 3.92], ["Ti", -7.06, 9.93, 9.95], ["Ti", -7.05, 12.8, -2.0], ["Ti", -7.12, 12.85, 1.97], ["Ti", -7.11, 12.81, 5.99], ["Ti", -1.41, 4.28, -1.99], ["Ti", -7.1, 15.65, 1.99], ["Ti", -7.13, 15.64, 5.98], ["Ti", -1.41, 9.92, -5.99], ["Ti", -8.53, 17.13, 3.98], ["Ti", -4.26, 1.42, 1.97], ["Ti", -5.53, 0.0, -0.01], ["Ti", -4.26, 4.27, -2.05], ["Ti", -5.76, 2.85, -4.01], ["Ti", -4.23, 4.25, 2.03], ["Ti", -4.23, 4.24, 5.94], ["Ti", -5.73, 14.19, -3.98], ["Ti", -4.23, 7.13, -1.95], ["Ti", -4.19, 7.07, 1.97], ["Ti", -4.22, 7.08, 5.98], ["Ti", -18.42, 4.25, 5.95], ["Ti", -4.25, 9.92, -6.03], ["Ti", -4.23, 9.94, -1.93], ["Ti", -4.19, 9.92, 1.96], ["Ti", -5.71, 8.47, 0.06], ["Ti", -4.24, 9.9, 5.98], ["Ti", -5.61, 8.59, 3.92], ["Ti", -18.43, 7.09, 5.99], ["Ti", -4.23, 12.77, -2.01], ["Ti", -4.28, 12.83, 1.99], ["Ti", -18.47, 9.95, 2.0], ["Ti", -5.65, 11.39, 3.98], ["Ti", -12.76, 1.41, -5.98], ["Ti", -4.27, 15.62, 2.0], ["Ti", -18.43, 12.79, 2.03], ["Ti", -12.76, 7.1, -9.89], ["Ti", -1.37, 1.42, 1.98], ["Ti", -15.58, 1.44, -2.04], ["Ti", -2.84, 2.79, -0.02], ["Ti", -15.59, 12.76, -5.95], ["Ti", -1.42, 7.12, -2.0], ["Ti", -15.56, 4.26, -2.03], ["Ti", -15.57, 4.23, 2.04], ["Ti", -15.6, 7.12, -5.97], ["Ti", -15.55, 7.08, -1.98], ["Ti", -15.59, 9.94, -5.99], ["Ti", -15.59, 9.93, -1.94], ["Ti", -12.76, -1.42, -2.01], ["Ti", -12.76, 4.27, -6.03]]}, "run_times": ["relaxations with the learned potential PET-MAD, and not DFT, 4 runs (204 atoms): 37 to 51 s each on 4 vCPUs (AMD EPYC).", "PBEsol relaxation, in VASP, 4 runs (204 atoms): 666 to 2,638 s each on 32 vCPUs (AMD EPYC).", "r²SCAN single point with optical matrix elements, in VASP, 6 runs (204 atoms): 2,502 to 6,487 s each on 32 vCPUs (AMD EPYC, Intel Xeon).", "PBEsol single point with optical matrix elements, in VASP, 6 runs (204 atoms): 1,374 to 2,869 s each on 32 vCPUs (AMD EPYC, Intel Xeon).", "LDA single point with optical matrix elements, in VASP, 6 runs (204 atoms): 1,421 to 4,032 s each on 32 vCPUs (AMD EPYC, Intel Xeon)."]}